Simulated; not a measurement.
{"formula": "Ag5BiF8", "space_group": "I-4m2", "property": "Raman spectrum", "method": {"name": "harmonic modes at Γ, from force constants, Born charges and Raman tensors by perturbation theory in r²SCAN, with Placzek's formula for a powder's areas at 532 nm and 300 K, off resonance", "program": "The DFT code, with our own scripts for the modes, their symmetries and their areas", "known_error": "In our tests on 40 insulators, half of 110 measured Raman lines were met within 1.4%, and nine in ten within 7%; the line of largest area was the one that is measured strongest in 8 of 10 crystals (whose spectra we took from memory), and no efficiency was set against a measured one."}, "notes": ["Strongest means of largest area. Widths aren't calculated, and a narrow line may stand taller.", "Only a few kinds of bond are examined in naming a mode's motion, so it may also stretch others.", "Polar modes are given at their transverse frequencies, with only the Raman area that is scattered within about 15 cm⁻¹ of those. Their longitudinal and oblique waves scatter at other frequencies, and are left out of the lines, the total and the shares.", "The vibrations are calculated without spin–orbit coupling, which can shift them with such heavy atoms.", "Stability away from Γ wasn't calculated.", "The remaining notes are on the crystal's structure and ground state.", "r²SCAN puts Cu's and Ag's filled d levels too high, so such a compound's gap is typically 1 to 2 eV too narrow, and can close."], "caution": "Some of these results are doubtful; see the notes after them.", "structure": {"cell": {"a": 7.478, "c": 7.419}, "sites": [["Ag", "2a", 0, 0, 0], ["Ag", "8i", 0.249, 0, 0.328], ["Bi", "2c", 0, 0.5, 0.25], ["F", "8i", 0.2051, 0, 0.6539], ["F", "8i", 0.3168, 0, 0.0143]], "relaxed_in": "r²SCAN", "starting_structure": "a calculated one from the Alexandria database"}, "values": {"lines_allowed_by_symmetry": 26, "strongest_line_cm-1": 261, "strongest_line_percent_of_area": 27, "strongest_line_efficiency_1e-9_per_cm_per_sr": 150, "total_efficiency_1e-9_per_cm_per_sr": 560, "lines": [{"frequency_cm-1": 29, "symmetry": "E", "area_percent_of_strongest": null, "kinetic_energy_and_motion": "Ag 74%, F 23%"}, {"frequency_cm-1": 47, "symmetry": "B2", "area_percent_of_strongest": null, "kinetic_energy_and_motion": "Ag 95%"}, {"frequency_cm-1": 67, "symmetry": "A1", "area_percent_of_strongest": 90, "kinetic_energy_and_motion": "Ag 86%"}, {"frequency_cm-1": 75, "symmetry": "B2", "area_percent_of_strongest": 7, "kinetic_energy_and_motion": "Ag 83%, Bi 16%"}, {"frequency_cm-1": 76, "symmetry": "E", "area_percent_of_strongest": 9, "kinetic_energy_and_motion": "Ag 87%"}, {"frequency_cm-1": 76, "symmetry": "B1", "area_percent_of_strongest": 7, "kinetic_energy_and_motion": "Ag 72%, F 28%"}, {"frequency_cm-1": 91, "symmetry": "E", "area_percent_of_strongest": "<1", "kinetic_energy_and_motion": "F 48%, Ag 34%, Bi 18%"}, {"frequency_cm-1": 98, "symmetry": "B1", "area_percent_of_strongest": 6, "kinetic_energy_and_motion": "F 75%, Ag 25%; bends BiF₈ groups"}, {"frequency_cm-1": 108, "symmetry": "E", "area_percent_of_strongest": 1, "kinetic_energy_and_motion": "Ag 80%"}, {"frequency_cm-1": 126, "symmetry": "A1", "area_percent_of_strongest": 21, "kinetic_energy_and_motion": "Ag 92%"}, {"frequency_cm-1": 133, "symmetry": "E", "area_percent_of_strongest": "<1", "kinetic_energy_and_motion": "F 49%, Bi 28%, Ag 23%"}, {"frequency_cm-1": 134, "symmetry": "B2", "area_percent_of_strongest": 2, "kinetic_energy_and_motion": "Bi 57%, Ag 36%"}, {"frequency_cm-1": 181, "symmetry": "B2", "area_percent_of_strongest": "<1", "kinetic_energy_and_motion": "F 76%, Ag 23%"}, {"frequency_cm-1": 183, "symmetry": "E", "area_percent_of_strongest": 2, "kinetic_energy_and_motion": "F 80%; bends BiF₈ groups"}, {"frequency_cm-1": 184, "symmetry": "A1", "area_percent_of_strongest": 7, "kinetic_energy_and_motion": "F 83%, Ag 17%; bends BiF₈ groups"}, {"frequency_cm-1": 195, "symmetry": "E", "area_percent_of_strongest": 3, "kinetic_energy_and_motion": "F 84%"}, {"frequency_cm-1": 210, "symmetry": "B2", "area_percent_of_strongest": 3, "kinetic_energy_and_motion": "F 99%; bends BiF₈ groups"}, {"frequency_cm-1": 221, "symmetry": "E", "area_percent_of_strongest": 5, "kinetic_energy_and_motion": "F 88%"}, {"frequency_cm-1": 222, "symmetry": "B1", "area_percent_of_strongest": 28, "kinetic_energy_and_motion": "F 97%; bends BiF₈ groups"}, {"frequency_cm-1": 229, "symmetry": "B2", "area_percent_of_strongest": "<1", "kinetic_energy_and_motion": "F 96%; bends BiF₈ groups"}, {"frequency_cm-1": 245, "symmetry": "E", "area_percent_of_strongest": "<1", "kinetic_energy_and_motion": "F 92%; bends BiF₈ groups"}, {"frequency_cm-1": 261, "symmetry": "A1", "area_percent_of_strongest": 100, "kinetic_energy_and_motion": "F 96%"}, {"frequency_cm-1": 285, "symmetry": "E", "area_percent_of_strongest": 27, "kinetic_energy_and_motion": "F 97%; stretches Bi–F antisymmetrically"}, {"frequency_cm-1": 309, "symmetry": "B2", "area_percent_of_strongest": "<1", "kinetic_energy_and_motion": "F 99%; stretches Bi–F antisymmetrically"}, {"frequency_cm-1": 316, "symmetry": "A1", "area_percent_of_strongest": 31, "kinetic_energy_and_motion": "F 99%"}, {"frequency_cm-1": 404, "symmetry": "A1", "area_percent_of_strongest": 17, "kinetic_energy_and_motion": "F 100%; stretches Bi–F symmetrically"}], "optical_modes_by_where_symmetry_allows_them": {"Raman": "6A1 + 3B1", "Raman and infrared": "7B2 + 10E", "neither Raman nor infrared": "3A2"}, "mean_electronic_permittivity": 3.75}, "ground_state": {"method": "r²SCAN", "program": "dft", "energy_above_hull_meV_per_atom": 7, "magnetic_order": "none"}, "notes_on_the_results": {"notes": ["Its lines under 50 cm⁻¹ aren't counted among the strongest, in the shares or in the efficiencies. They lie close to the laser's own line, and their areas go nearly as the inverse square of an unsure frequency. As calculated, and in percent of the strongest line above 50 cm⁻¹, those areas are 30 at 29 and 12 at 47 cm⁻¹.", "The line at 67 cm⁻¹ is 90% as strong as the strongest, so a small error could make them change places.", "In the vibration at 261 cm⁻¹, with the largest move of an atom taken as 0.1 Å, the first-order changes of length include −0.05 to +0.06 Å for Bi–F (2.32 to 2.39 Å long, and changing most at 2.39) and −0.02 to 0.00 Å for Ag–Ag (2.90 to 3.06 Å long, and changing most at 2.90).", "For the three strongest lines above 50 cm⁻¹, the sites with at least 15% of the kinetic energy are: F2 (77%) and F1 (19%) in the A1 line at 261 cm⁻¹; Ag2 (86%) in the A1 line at 67 cm⁻¹; F2 (72%) and F1 (27%) in the A1 line at 316 cm⁻¹. An element's sites are numbered in the structure's order.", "With a least direct gap of only 2.18 eV in r²SCAN, the Raman strengths are rough, and in our test a gap of 1.2 eV gave ZnO the wrong strongest line. They grow fast as a gap narrows, so any error in the gap shows in them, and a laser of 2.33 eV that is near the real gap, or above it, gives other strengths, by resonance.", "The lowest frequency is too near zero to tell whether the crystal would distort, since for such a vibration a real one under 20 cm⁻¹ can't be told from an imaginary one.", "An imaginary mode, A2 at 15i cm⁻¹, isn't Raman-active, and so isn't among the lines.", "The remaining notes are on the crystal's structure and ground state.", "Another structure of this formula, one built by analogy with a form of TlAg₅F₈, in space group I-4, lies 6 meV per atom below the crystal."]}, "run_times": {"this_property": ["r²SCAN DFPT Γ-point phonons, permittivity and Born charges with their ground state (14 atoms, 72 k-points, further k-points of its own for the field's response): 2.1 min on 16 vCPUs (Intel Xeon).", "r²SCAN DFPT Raman tensors and χ⁽²⁾ with their ground state (14 atoms, 4×4×4 k-mesh, further k-points of its own for the field's response): 2.9 min on 16 vCPUs (Intel Xeon).", "Together these used 81 vCPU-minutes."]}}